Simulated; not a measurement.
{"formula": "C6H14O9", "space_group": "C2/c", "property": "relaxed structure and formation energy", "method": {"name": "r²SCAN+rVV10", "program": "dft", "known_error": "On molecular and organic crystals with hydrogen in our tests, none with a Hubbard U, it put 14 formation energies 0.1 eV per atom below their measured enthalpies, and made volumes 5% too small, on average. Its competing phases and elements may have used any of our builds. Put on one zero, their energies agreed within 0.13 meV per atom in nine of ten, but about one magnetic run in fifty ended in another state."}, "notes": ["The hull is built from a list of measured and predicted phases of these elements, in the same method. Most of those were relaxed by a learned potential and then loosely by DFT, which in a few left the potential's cell as it was.", "The formation energy leaves out zero-point energy, which matters with so much hydrogen.", "The cohesive energy is relative to free atoms, and not to free molecules.", "An organic compound can lie far above the hull and still keep, since its bonds change only over high barriers.", "The groups are judged by their atoms' distances, and leave out bonds to metals.", "A label such as C1 counts that element's sites, in the structure's order.", "The formation energy is relative to graphite, H₂ molecules and O₂ molecules.", "Our list of phases has no other structure of this formula, so none was compared.", "In a crystal of molecules, the gap in r²SCAN+rVV10 was typically 35 to 45% narrower than by G₀W₀ in our tests."], "structure": {"cell": {"a": 7.261, "b": 9.096, "c": 13.699, "beta": 92.72}, "sites": [["C", "8f", 0.057, 0.042, 0.401], ["C", "8f", 0.1437, 0.0137, 0.0777], ["C", "8f", 0.1838, 0.0455, 0.9715], ["H", "8f", 0.0279, 0.4967, 0.8321], ["H", "8f", 0.0669, 0.2643, 0.6692], ["H", "8f", 0.0814, 0.0114, 0.3257], ["H", "8f", 0.083, 0.1595, 0.4099], ["H", "8f", 0.1111, 0.3101, 0.2578], ["H", "8f", 0.1645, 0.1634, 0.9601], ["H", "8f", 0.1723, 0.4804, 0.04], ["O", "4e", 0, 0.3705, 0.25], ["O", "8f", 0.0607, 0.4075, 0.8717], ["O", "8f", 0.1543, 0.1839, 0.6872], ["O", "8f", 0.1995, 0.1341, 0.5904], ["O", "8f", 0.244, 0.106, 0.1453]], "relaxed_in": "r²SCAN+rVV10", "before_relaxation": {"source": "a measured one from the Crystallography Open Database", "space_group": "C2/c", "cell": {"a": 7.394, "b": 9.211, "c": 14.029, "beta": 93.12}, "sites": [["C", "8f", 0.056, 0.0412, 0.4034], ["C", "8f", 0.1415, 0.0122, 0.0766], ["C", "8f", 0.1823, 0.0434, 0.9735], ["H", "8f", 0.041, 0.489, 0.8397], ["H", "8f", 0.074, 0.256, 0.6672], ["H", "8f", 0.075, 0.013, 0.3365], ["H", "8f", 0.075, 0.147, 0.4116], ["H", "8f", 0.09, 0.32, 0.251], ["H", "8f", 0.166, 0.147, 0.963], ["H", "8f", 0.189, 0.485, 0.0377], ["O", "4e", 0, 0.3671, 0.25], ["O", "8f", 0.0663, 0.411, 0.8723], ["O", "8f", 0.1494, 0.1833, 0.685], ["O", "8f", 0.1958, 0.1346, 0.5896], ["O", "8f", 0.2399, 0.1033, 0.1436]]}}, "values": {"formation_energy_eV_per_atom": -0.405, "energy_above_hull_meV_per_atom": 511, "cohesive_energy_eV_per_atom": 4.01, "band_gap_eV": 5.28, "gap_is_direct": false, "least_direct_gap_eV": 5.31, "density_g_per_cm3": 1.69, "volume_Å3_per_atom": 7.79, "magnetic_order": "none", "covalent_groups_of_non_metals_per_formula_unit": {"C6H12O8": 1, "H2O": 1}, "dimensions_of_bonding": 0, "is_polar": false, "nearest_neighbours_Å": {"H–O": 0.98, "C–H": 1.09, "C–O": 1.41}, "neighbours": {"C1 and C3": "2 H at 1.09 Å (108 to 109° apart) and 2 C at 1.52 to 1.53 Å (C–C–C 110 to 112°)", "C2": "2 O at 1.41 and 1.42 Å and 2 C at 1.52 Å", "H1 and H2": "1 O at 0.99 to 1.00 Å, facing 1 O at 1.66 to 1.68 Å (O–H···O 168 to 172°)", "H3, H4, H6 and H7": "1 C at 1.09 Å", "H5": "1 O at 0.98 Å, facing 1 O at 1.83 Å (O–H···O 141°)", "O1": "2 H at 0.98 Å (112° apart)", "O2 and O3": "1 H at 0.99 to 1.00 Å and 1 O at 1.45 Å", "O4 and O5": "1 C at 1.41 to 1.42 Å and 1 O at 1.45 Å (C–O–O 109°)"}, "lowest_mixture_of_other_formulas": [{"formula": "H2O", "space_group": "R-3", "share_of_atoms": 0.724, "formation_energy_eV_per_atom": -1.067, "structure_is_from": "the Materials Project"}, {"formula": "C", "share_of_atoms": 0.172}, {"formula": "CO2", "space_group": "Pa-3", "share_of_atoms": 0.103, "formation_energy_eV_per_atom": -1.384, "structure_is_from": "the Materials Project"}], "energy_above_that_mixture_meV_per_atom": 511}, "measured": ["Measured at 100 K: a = 7.394 Å, b = 9.211 Å, c = 14.029 Å and β = 93.12° (Chem.Commun., 2015; COD 7117642). The relaxed volume is 5.3% smaller. In the measured cell, the relaxed fractional coordinates put every atom but H within 0.06 Å of its measured place, and every H within 0.20 Å. A measured place of H is often rough, above all where it was found with X-rays, which hardly see H and put it too near the atom that it is bonded to.", "Measured: volume 8.22 Å³/atom (100 K, diffraction)."], "notes_on_the_results": {"notes": ["DFT reaches this structure both by itself and after a learned potential has taken the relaxation's first steps. No distortion of lower symmetry was looked for, except any that an order of spins or orbitals brings, so the crystal may be unstable against one.", "Its volume ends 5% smaller than in the measured structure from which it began. The calculation leaves out thermal and zero-point expansion.", "The strongest bonds, judged by their lengths, form separate C₆H₁₂O₈ and H₂O groups, and the shortest contact between those is H–O at 1.66 Å. Between atoms other than H it is O–O at 2.64 Å.", "The relaxed crystal is itself among the listed phases, and the Materials Project or the COD lists a sample in its space group.", "No moments survive from a start with parallel spins.", "The band gap is indirect, from the zone-boundary point k = (0, 1, 0) to a point near k = (0.23, 0, 0.12). The least direct gap lies at a point near k = (0, 0.8, 0). Here k is in the reciprocal axes of the conventional cell."]}, "run_times": {"relaxation_and_ground_state": ["The learned potential PET-MAD, first guess at the structure, which DFT may not use (58 atoms): 35 s on 4 vCPUs (AMD EPYC).", "r²SCAN+rVV10 single point, 2 runs (58 atoms, spin-polarised): 10 s (24 k-points) and 21 s (18 k-points) on 16 vCPUs.", "r²SCAN+rVV10 relaxation, 4 runs (58 atoms): from 11 s (16 k-points, 6 steps) to 19 s (24 k-points, 13 steps) on 16 vCPUs (AMD EPYC), summing to 59 s.", "r²SCAN+rVV10 single point with band energies, 2 runs (58 atoms, 24 k-points): 12 s (bands at 26 k-points) and 16 s (bands at 82 k-points) on 16 vCPUs (AMD EPYC).", "Together these used 34 vCPU-minutes."]}}